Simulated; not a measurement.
{"formula": "AgBS2", "space_group": "R3c", "property": "point defect", "of": {"defect": "interstitial Ag"}, "method": {"name": "DD-RSH-CAM supercell at one k-point, with the atoms held where r²SCAN left them after a search in PBEsol, and corrected for its size", "program": "VASP 6.6.1, with our DFT code for the band gap and the permittivities, and pydefect 0.10.1 for the correction"}, "notes": ["Charges from +3 to −1 were calculated, in a supercell of 48 atoms whose images lie 10.2 Å apart. There, at one mean-value k-point, away from Γ, VASP relaxed twelve defect structures with PBEsol, and then, with r²SCAN, the best at each charge that the defect held. A relaxation stops, often at its first step in the second functional, once it is predicted to gain under 4 meV more in the first or 8 meV in the second, and that gain is counted. One that runs out of steps may have up to 50 meV left. The size correction (after Kumagai and Oba) uses a static permittivity of 5.0 to 7.4 by axis.", "VASP then ran DD-RSH-CAM on three of the defect's structures and on the perfect cell, with the atoms held. Those are the states that were stable in r²SCAN or might become so, with any other spin that lay lowest in PBEsol but that neither of the two could hold, and the hybrid hasn't tested any other charge. The valence-band top is the perfect cell's highest level, moved by r²SCAN's step from its k-point to the true top, and the gap of 3.9 eV is DD-RSH-CAM's by our DFT code. DD-RSH-CAM's share of exact exchange falls from 100% at short range to 20% at long range, which is the inverse of the crystal's electronic permittivity, and is half way between at 0.4 Å.", "Where Ag has a partly filled d or f shell, its levels are less sure, since its structures and spins come from semilocal functionals, and a hybrid too can misplace such a shell.", "Only its likeliest places were calculated, so a lower one may have been missed. Only the nearest neighbours are listed, so longer bonds may be left out.", "The remaining notes are on the crystal's structure and ground state.", "r²SCAN puts Cu's and Ag's filled d levels too high, so such a compound's gap is typically 0.6 to 1.1 eV too narrow, and can close."], "caution": "The crystal's structure or ground state is in some doubt; see the notes after the results.", "values": {"host_band_gap_eV": 3.86, "stable_charges": [1, -1], "transition_levels": [{"charges": "+1/-1", "above_valence_band_eV": 2.73, "below_conduction_band_eV": 1.13}]}, "structure": {"cell": {"a": 15.517, "c": 7.322}, "sites": [["Ag", "18b", 0.0131, 0.4686, 0], ["B", "18b", 0.021, 0.1208, 0.6265], ["S", "18b", 0.0429, 0.2461, 0.6417], ["S", "18b", 0.131, 0.0229, 0.1217]], "relaxed_in": "r²SCAN", "starting_structure": "a guess, made by putting other elements into another crystal's structure, and relaxing or resizing it with learned potentials"}, "ground_state": {"method": "r²SCAN", "program": "our DFT code", "energy_above_hull_meV_per_atom": 0, "magnetic_order": "none"}, "notes_on_the_results": {"notes": ["As the Fermi level rises through the gap, the defect's charge goes from +1 to −1. (+1/−1) lies 2.73 eV above the valence-band top and 1.13 eV below the conduction-band bottom. It takes more than one electron at once (negative U), and there the charge 0 lies 0.10 eV higher.", "Counting from the valence-band top, the study from r²SCAN's energies, in HSE06's gap of 3.0 eV, has (+1/−1) at 2.02 eV. That puts (+1/−1) 1.02 eV below HSE06's conduction-band bottom.", "At a charge of +1, it has 3 S at 2.44 to 2.62 Å and 2 Ag at 2.88 to 2.93 Å, and one Ag atom has moved 1.0 Å away from it. At a charge of −1, it has 2 S at 2.47 to 2.79 Å and 3 Ag at 2.67 to 2.78 Å, and one Ag atom has moved 1.9 Å off its site.", "The remaining notes are on the crystal's structure and ground state.", "Only estimates put some other structures of this formula higher, so one may still be lower. They rest partly on stored DFT results in our DFT code's r²SCAN+rVV10, shifted by a fit to the scale of our DFT code's r²SCAN, and partly on a structure that a learned potential relaxed, and DFT didn't."], "on_the_method": {"known_error": "This sort of defect wasn't checked systematically, but donors' levels deeper than 0.1 eV were 0.4 eV from measured ones on average, and anion vacancies' 0.2 eV."}}, "run_times": {"this_property": ["Our DFT code, r²SCAN DFPT permittivity and Born charges with their ground state (24 atoms, 32 k-points, further k-points of its own for the field's response): 28 s on 16 vCPUs (AMD EPYC).", "Our DFT code, RPA@r²SCAN dielectric matrix at one q-point with its ground state (24 atoms, 2 k-points, 2,123 empty bands, 100 eV screening cutoff): 2.3 min on 16 vCPUs (Intel Xeon).", "Our DFT code, DD-RSH-CAM single point (24 atoms, 28 k-points): 3.1 min on 16 vCPUs (Intel Xeon).", "Our DFT code, DD-RSH-CAM's screened stand-in single point with band energies (24 atoms, 28 k-points, bands at 2 k-points): 3.6 min on 16 vCPUs (Intel Xeon).", "Our DFT code, r²SCAN single point (24 atoms, 28 k-points): 29 s on 4 vCPUs (Intel Xeon).", "Our DFT code, HSE06 single point with band energies (24 atoms, 28 k-points, bands at 2 k-points): 3.8 min on 16 vCPUs (AMD EPYC).", "Our DFT code, r²SCAN single point with band energies (24 atoms, 54 k-points, bands at 4 k-points): 52 s on 4 vCPUs (Intel Xeon).", "Our DFT code, r²SCAN DFPT Γ-point phonons, permittivity and Born charges with their ground state (24 atoms, 32 k-points, further k-points of its own for the field's response): 95 s on 16 vCPUs (AMD EPYC).", "pydefect, finite-size charge corrections, 13 runs: 2 to 3 s each on 4 vCPUs, summing to 31 s.", "Its runs, timed or not, include those on the perfect crystal, and the semilocal search for the defect's structures."]}}